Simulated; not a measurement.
{"formula": "SrMnRhO6", "space_group": "P312", "property": "electric field gradients and quadrupole couplings", "method": {"name": "r²SCAN", "program": "dft", "known_error": "In our tests on 74 crystals, none a known magnet or with a U, 83 quadrupole couplings lay typically 10% from the measured ones, but small ones can be far off, and in four salts with nearly degenerate d orbitals Fe's Mössbauer splittings were mostly 1.6 to 3 times too large."}, "notes": ["The gradients are for atoms at rest. Vzz is the tensor's principal value of largest size. A coupling is the size of eQVzz/h, for the isotope's tabulated quadrupole moment Q (Stone, IAEA, INDC(NDS)-0833, 2021).", "The gradients are those of the magnetic state, whose order, uneven filling of the orbitals or slight distortion can give a site a gradient or an asymmetry that the structure's symmetry forbids. Where it makes a site's atoms differ, the largest is given. An NQR line leaves out the hyperfine field of that order, which would split it.", "The remaining notes are on the crystal's structure and ground state.", "r²SCAN can choose the wrong magnetic order, or give one to a crystal that really has none."], "caution": "The crystal's structure or ground state is in some doubt; see the notes after the results.", "structure": {"cell": {"a": 5.054, "c": 5.34}, "sites": [["Sr", "1a", 0, 0, 0], ["Mn", "1d", "1/3", "2/3", 0.5], ["Rh", "1f", "2/3", "1/3", 0.5], ["O", "6l", 0.0074, 0.3835, 0.6963]], "relaxed_in": "r²SCAN", "starting_structure": "a calculated one from the Alexandria database"}, "values": {"sites": {"Sr": {"Vzz_1e21_V_per_m2": -4.42, "asymmetry": 0.0, "isotope": "87Sr", "quadrupole_coupling_size_MHz": 32.6, "highest_NQR_line_MHz": 5.43}, "Mn": {"Vzz_1e21_V_per_m2": 1.01, "asymmetry": 0.0, "Vzz_axis": "along c", "isotope": "55Mn", "quadrupole_coupling_size_MHz": 8.08, "highest_NQR_line_MHz": 2.42}, "Rh": {"Vzz_1e21_V_per_m2": 3.84, "asymmetry": 0.0}, "O": {"Vzz_1e21_V_per_m2": 5.17, "asymmetry": 0.63, "isotope": "17O", "quadrupole_coupling_size_MHz": 3.2, "highest_NQR_line_MHz": 0.899}}}, "ground_state": {"method": "r²SCAN", "program": "dft", "energy_above_hull_meV_per_atom": 80, "magnetic_order": "ferrimagnetic"}, "notes_on_the_results": {"notes": ["By Löwdin's projections, Mn's d orbitals hold 5.02 electrons, and dxy + dx²−y² − (dxz + dyz)/2 − dz² is +0.05, with z along the axis of Vzz. These counts move charge from anions to cations, so they compare only between sites with like neighbours, and to about 0.03 electron. A positive imbalance makes Vzz more positive, but uneven p orbitals, which aren't counted, often outweigh it.", "The remaining notes are on the crystal's structure and ground state.", "Without a U, the gap in r²SCAN of a compound with moments on an open d shell can be several times too narrow.", "The ground state leaves out spin–orbit coupling, which is strong on Rh, and can change or remove the moments, and with them the order and any gap."]}, "run_times": {"this_property": ["r²SCAN single point with electric field gradients, 2 runs (9 atoms, spin-polarised): 67 s (2,028 k-points) and 85 s (3,840 k-points) on 16 vCPUs (AMD EPYC).", "r²SCAN single point (9 atoms, 10×10×10 k-mesh, spin-polarised): 38 s on 16 vCPUs (AMD EPYC).", "Together these used 51 vCPU-minutes."]}}